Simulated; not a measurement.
{"formula": "Na2Au2Zn", "space_group": "Immm", "property": "Bader charges", "method": {"name": "r²SCAN, with Bader's analysis of the density", "program": "our DFT code", "known_error": "In our tests on over 100 crystals, our DFT code's and VASP's mean charges of an element differed by 0.01 e in the median, and by about 0.3 e at most, in perchlorates, where our DFT code's match a calculation with all the electrons."}, "notes": ["A Bader charge is not an oxidation state: in a salt it's usually smaller, and in an alloy it also counts how the atoms share the space.", "Our own script averages the atoms' charges, and gives any maximum of the density on a bond between two like atoms of a non-metal or metalloid to those atoms.", "Electrons between the atoms, as in an electride, count as an atom's unless the density has a maximum there.", "The values leave out spin–orbit coupling."], "values": {"mean_charges_e": {"Na": 0.8, "Au": -0.89, "Zn": 0.19}, "mean_basin_volumes_Å3": {"Na": 9.9, "Au": 33.0, "Zn": 21.6}}, "structure": {"cell": {"a": 4.328, "b": 5.514, "c": 9}, "sites": [["Na", "4i", 0, 0, 0.3036], ["Au", "4g", 0, 0.2566, 0], ["Zn", "2b", 0, 0.5, 0.5]], "relaxed_in": "r²SCAN", "starting_structure": "a calculated one from the Alexandria database"}, "ground_state": {"method": "r²SCAN", "program": "our DFT code", "energy_above_hull_meV_per_atom": 4, "magnetic_order": "none"}, "run_times": {"this_property": ["Our DFT code, r²SCAN single point with Bader charges (5 atoms, 864 k-points): 24 s on 4 vCPUs (Intel Xeon)."]}}